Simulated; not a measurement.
{"formula": "CrBr2Cl", "space_group": "C2/m", "property": "magnetic ordering temperature, exchange couplings and magnons", "method": {"name": "r²SCAN+U+rVV10 (U = 1 eV on Cr) fit to collinear orders' energies, with a classical Monte Carlo", "program": "The DFT code and UppASD 6.0.2", "known_error": "On oxides and fluorides with a U it was mostly too low, and came within a quarter of the measured ordering temperature for 7 of 9 in our first test but only 1 of 11 in a second, where it gave 0.1 to 2 times the measured one, and it was far too high for a ferromagnetic iodide."}, "notes": ["These values belong to the calculated collinear order, which may well not be the real one, and another order would have others.", "The couplings are from the energies of collinear orders, with the relaxed crystal held. 22 runs were made, in cells of up to 32 atoms. The k-meshes have 12 to 45 points.", "The Curie–Weiss temperature is much rougher than an ordering temperature, and can have the wrong sign where couplings compete.", "A coupling's neighbours are the number of such pairs that an atom of its first site has, on average.", "With the same couplings, quantum spins S would have mean-field and Curie–Weiss temperatures (S + 1)/S times as large as these classical ones.", "With a U the couplings and magnons may still be too strong. Classical spins order too low, which can hide that in the temperature.", "The remaining notes are on the crystal's structure and ground state.", "In our tests on five chlorides and bromides, the gap in r²SCAN with a U was up to 1.5 eV too narrow.", "r²SCAN+U+rVV10 can choose the wrong magnetic order, or give one to a crystal that really has none."], "caution": "The crystal's structure or ground state is in some doubt; see the notes after the results.", "values": {"curie_temperature_K": 38, "mean_field_temperature_K": 76, "curie_weiss_temperature_K": 76, "model_keeps_the_order": true, "magnon_bandwidth_meV": 23, "spin_wave_stiffness_meV_Å2": 19, "exchange_stiffness_pJ_per_m": 0.23, "mean_spins_with_what_they_induce_μB": {"Cr": 3.0}, "chief_couplings": [{"pair": "Cr–Cr", "distance_Å": 3.47, "neighbours": 1, "J_meV": 4.32}, {"pair": "Cr–Cr", "distance_Å": 3.65, "neighbours": 2, "J_meV": 6.58}, {"pair": "Cr–Cr", "distance_Å": 6.18, "neighbours": 4, "J_meV": 0.37}, {"pair": "Cr–Cr", "distance_Å": 6.3, "neighbours": 2, "J_meV": 0.45}, {"pair": "Cr–Cr", "distance_Å": 6.41, "neighbours": 2, "J_meV": 0.13}, {"pair": "Cr–Cr", "distance_Å": 6.46, "neighbours": 2, "J_meV": 0.16}, {"pair": "Cr–Cr", "distance_Å": 7.17, "neighbours": 1, "J_meV": -0.32}, {"pair": "Cr–Cr", "distance_Å": 7.19, "neighbours": 2, "J_meV": -0.1}, {"pair": "Cr–Cr", "distance_Å": 7.29, "neighbours": 2, "J_meV": -0.07}, {"pair": "Cr–Cr", "distance_Å": 7.44, "neighbours": 2, "J_meV": -0.09}]}, "structure": {"cell": {"a": 6.301, "b": 10.645, "c": 6.412, "beta": 108.33}, "sites": [["Cr", "4g", 0, 0.163, 0], ["Br", "8j", 0.2506, 0.1742, 0.7646], ["Cl", "4i", 0.2098, 0, 0.2208]], "relaxed_in": "r²SCAN+U+rVV10 (U = 1 eV on Cr)", "starting_structure": "a calculated one from the Open Quantum Materials Database"}, "ground_state": {"method": "r²SCAN+U+rVV10", "program": "dft", "energy_above_hull_meV_per_atom": 5, "magnetic_order": "ferromagnetic", "kind_of_order_is_decided_in_this_method": false}, "notes_on_the_results": {"notes": ["They are fitted to E = −Σ J e·e over pairs of unit vectors, so a positive J favours parallel spins. There are 10 couplings, out to 7.4 Å, which take in those of longer bonds. The fit misses the energies by 0.05 meV per spin, where those energies span 17 meV per spin.", "All of one atom's couplings add up to: Cr +19.6 meV.", "In the model this order is stable against every small turn, so no spiral, canting or other order lies lower.", "The magnons are from linear spin-wave theory without anisotropy. Their stiffness is the geometric mean of three principal values that run from 3.3 to 57 meV Å².", "The remaining notes are on the crystal's structure and ground state.", "The magnetic order is undecided, since the lowest states are too close to rank with confidence.", "The gap depends on the order: in r²SCAN+U+rVV10 and on the same k-points, another state, with opposed spins and no net moment, has a gap that is 0.21 eV wider."]}, "run_times": {"this_property": ["r²SCAN+U+rVV10 single point, 5 runs (spin-polarised): from 20 s (8 atoms, 45 k-points) to 33 s (16 atoms, 24 k-points) on 4 vCPUs (Intel Xeon), summing to 2.3 min.", "r²SCAN+U+rVV10 single point, 17 runs (spin-polarised): from 6 s (16 atoms, 32 k-points) to 17 s (32 atoms, 16 k-points) on 16 vCPUs (Intel Xeon), summing to 3.3 min.", "UppASD, classical Heisenberg Monte Carlo temperature scan with the model's ground state and spin waves (2 spins and 20 couplings per cell, supercells of some thousands of spins): 15 s on 16 vCPUs (AMD EPYC).", "Together these used 66 vCPU-minutes."]}}